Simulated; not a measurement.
{"film": "amorphous In₂O₃", "defect": "an oxygen vacancy", "method": "Plane-wave PAW DFT in VASP 6.6.1, with the potentials In_d, Ga_d_GW, Zn, O and H, at 450 eV, in a periodic amorphous cell of about 72 metal atoms, made self-consistent at the one k-point (¼, ¼, ¼). Each run begins with a rough one in PBEsol, which in a charged cell gives a BRMIX warning, as it starts from neutral atoms. Every run is a single point at a structure that r²SCAN relaxed in our DFT code, in a cell that a learned potential had quenched. A defect's structure is a minimum from a search about one site. It needn't be the lowest there, nor its charge the stable one. The cell has one defect for about 100 O, and a uniform background cancels any charge. Its O are matched to the perfect film's by the least movement, which also names any vacant site, and a distance from the defect is from the nearest of that site and its H. r²SCAN and LAK are meta-GGAs, and HSE06 is a screened hybrid. A quadrupole coupling, as NMR sees it, is C_Q = eQV_zz/h, where V_zz is the largest principal value in size of the electric field gradient at the nucleus, with the atoms at rest and no spin. η is that tensor's asymmetry, from 0 to 1, and near 1 the sign of C_Q means little. Q is 2.85783 for ²H, −25.58 for ¹⁷O, 772 for ¹¹⁵In, 107 for ⁷¹Ga and 122 for ⁶⁷Zn, in mb (Pyykkö, Mol. Phys. 116, 1328, 2018), the last good to 8%. The cores are frozen, so their polarisation is left out. The atoms described are any H, any hydroxyl's O, the nearest metal to any H on metal and, where electrons are trapped, the nearby metal or pair of metals whose spheres gain most s electrons in r²SCAN. Beside an H, those must also match the metals that hold the electrons in our DFT code. If that leaves no O or no metal, the most changed one is added, which is that within 4 Å whose 1s level the defect moves most, up or down. In, Ga and Zn count as bonded to O within 2.65, 2.35 and 2.5 Å, and to H within 2.45, 2.2 and 2.25, and H to O within 1.3.", "film's_making": "The film is modelled by 7 cubic, periodic and stoichiometric cells of 180 atoms, with no surface and no hydrogen of their own. A learned potential cooled each from a melt, at 30 K/ps from 1,900 to 700 K, at no pressure. Most compositions were cooled more slowly, but those like this one then tend to crystallise. 5 more of this film's cells were dropped for beginning to crystallise. r²SCAN relaxed the cells to zero pressure, though a cube keeps a shear stress of about 1 GPa, and aged them: it put a vacancy (neutral, and +2) or a proton at each O, or a hydride beside each metal atom, relaxed, undid that and relaxed again, and kept any form that was over 0.04 eV lower with no O–O or metal–metal bond. A wider search can still find lower ones. A sputtered or ALD film isn't made so, and its structure may differ.", "known_errors": "Against PySCF's r²SCAN with all electrons in 11 small molecules, the gradients at In, Ga and Zn were on average 10 to 12% too small with the usual potentials, and 2 to 4% with semicore ones, which free the next s and p shells. With either they were about 4% too small at O, and 3% too large at H. In four cells of amorphous InGaZnO₄, semicore potentials raised In's by 10%, Ga's by 9% and Zn's by 4%. No value here is corrected for that. In five defects' cells with the usual potentials, a cutoff of 600 eV or four k-points moved an element's in r²SCAN by under 1% on average. No larger cell was tried, and no second code has repeated a film.", "lab_check": "Against seven measured couplings of Zn, Ga and O in crystalline oxides and hydroxides, r²SCAN's median miss was 20%, which misses our bar of 15%, LAK's 20% and HSE06's 18%. r²SCAN's were 20 to 26% too small at three Ga, 43% at the one Zn, and up to 17% too large at three O. With semicore potentials, which we tried afterwards, its median miss was 18%. We found none at In or H, or in a film.", "series": "Quadrupole couplings: oxygen vacancies in amorphous In₂O₃", "cell": {"name": "cell 4, site 116", "atoms_with_no_defect": "In72 O108", "side_Å": 13.44, "film's_density_g/cm³": 6.77}, "charge": "+2", "metals_about_the_vacant_site_in_the_perfect_film": "In4", "atoms_within_4_Å_of_the_defect_or_described_below,_by_their_numbers_in_this_cell,_xyz_in_Å": "the vacant site: 0.00 0.00 0.00; O 130: 0.39 -0.63 1.71; In 39: -1.46 -0.08 -1.56; In 51: 1.92 -0.97 0.28; In 54: -1.53 0.44 1.64; O 132: 0.33 0.57 -2.32; O 77: 2.33 1.07 -0.12; O 116: -2.37 1.20 -0.21; In 49: 1.09 2.35 0.89; O 102: -2.36 -1.48 0.48; O 109: 0.57 -2.90 -0.16; O 93: -0.04 2.98 -0.84; O 125: -0.62 2.38 2.10; O 101: 2.62 -1.62 -1.58; In 19: -1.51 -3.11 -0.66; O 173: -1.60 -1.98 -2.43; O 159: 1.71 1.55 2.80; In 52: 1.00 -0.38 3.70; In 14: 1.76 -0.42 -3.43; O 129: -1.98 -0.80 3.26", "about_this_form": ["This form is a minimum in r²SCAN, but not in HSE06. Relaxing it in HSE06 in our DFT code led to another structure, with a move of 1.0 Å and a formation energy about 0.3 eV lower. All values here, HSE06's included, are at r²SCAN's structure.", "The film doesn't go back once this defect is undone, so its changes include a lasting rearrangement."], "nuclei": [{"nucleus": "¹⁷O of atom 116", "is": "the most changed O within 4 Å", "neighbours_(and_how_many_O_each_metal_has)": "In at 2.07 Å (5 O), In at 2.17 Å (6 O), In at 2.24 Å (6 O)", "from_the_defect_Å": 2.66, "in_the_perfect_film": "In at 2.07 Å (6 O), In at 2.10 Å (6 O), In at 2.17 Å (6 O)", "moved_from_there_Å": 0.43, "in_the_perfect_film_in_r²SCAN": {"C_Q_MHz": 4.26, "η": 0.78}, "C_Q_MHz": {"r²SCAN": 4.35, "LAK": 4.11, "HSE06": 4.6}, "η": {"r²SCAN": 0.71, "LAK": 0.71, "HSE06": 0.7}}, {"nucleus": "¹¹⁵In of atom 52", "is": "the most changed metal within 4 Å", "neighbours": "O at 2.04, 2.10, 2.13 and 2.25 Å; nearest metal In at 3.13 Å", "from_the_defect_Å": 3.85, "in_the_perfect_film": "O at 1.97, 2.07, 2.11, 2.37 and 2.38 Å; nearest metal In at 3.22 Å", "moved_from_there_Å": 0.46, "in_the_perfect_film_in_r²SCAN": {"C_Q_MHz": -392, "η": 0.44}, "C_Q_MHz": {"r²SCAN": -365, "LAK": -360, "HSE06": -388}, "η": {"r²SCAN": 0.77, "LAK": 0.77, "HSE06": 0.76}}], "other_atoms_within_4_Å": {"columns": "the atom (and its neighbours), its distance from the defect in Å, C_Q in MHz in the perfect film in r²SCAN, the same here in r²SCAN, LAK and HSE06, and η here in r²SCAN", "rows": ["O 130 (In3, was In4) 1.86 1.49 6.45 6.14 6.72 0.26", "In 39 (5 O) 2.14 -176 -175 -173 -187 0.26", "In 51 (5 O) 2.17 -69 -152 -151 -160 0.49", "In 54 (6 O) 2.29 -204 -194 -192 -204 0.39", "O 132 (In3) 2.41 3.65 5.03 4.79 5.28 0.76", "O 77 (In3) 2.57 4.99 6.12 5.64 6.46 0.24", "In 49 (5 O, was 6 O) 2.74 -268 240 238 252 0.45", "O 102 (In5, was In4) 2.83 1.52 -1.52 -1.49 -1.56 0.89", "O 109 (In4, was In3) 2.96 4.18 3.22 3.02 3.41 0.09", "O 93 (In3) 3.10 2.49 4.95 4.66 5.20 0.31", "O 125 (In4) 3.23 -2.83 2.48 2.31 2.63 0.94", "O 101 (In4, was In3) 3.46 4.81 -2.21 -2.06 2.33 0.97", "In 19 (5 O) 3.52 186 199 198 209 0.61", "O 173 (In4) 3.52 -2.16 -3.03 -2.88 -3.16 1.00", "O 159 (In4) 3.63 -3.05 2.98 2.89 3.12 0.27", "In 14 (5 O, was 6 O) 3.88 123 240 239 253 0.35", "O 129 (In3, was In4) 3.90 -2.75 -2.08 -1.91 -2.19 0.88"]}, "run_times": ["r²SCAN ground state, with core levels and field gradients, in VASP, 2 runs (179 to 180 atoms): 718 to 721 s each on 16 vCPUs (AMD EPYC).", "LAK ground state, with core levels and field gradients, in VASP (179 atoms): 1,116 s on 16 vCPUs (Intel Xeon).", "HSE06 ground state, with core levels and field gradients, in VASP (179 atoms): 3,859 s on 16 vCPUs (AMD EPYC)."]}